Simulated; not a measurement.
{"formula": "Hf2TeS6", "space_group": "C2/m", "property": "point defect", "of": {"defect": "Nb on Hf's site"}, "method": {"name": "DD-RSH-CAM supercell at one k-point, with the atoms held where r²SCAN+rVV10 left them after a search in PBEsol, and corrected for its size", "program": "VASP 6.6.1, with our DFT code for the band gap and the permittivities, and pydefect 0.10.1 for the correction", "known_error": "Seventeen donors' levels were 0.19 eV from measured ones on average, but the six deeper than 0.1 eV were 0.4 off and the worst 1.7."}, "notes": ["Charges from +1 to −3 were calculated, in a supercell of 54 atoms whose images lie 11.0 Å apart. There, at one mean-value k-point, away from Γ, VASP relaxed 19 defect structures with PBEsol, and then, with r²SCAN+rVV10, the best at each charge that the defect held. A relaxation stops, often at its first step in the second functional, once it is predicted to gain under 4 meV more in the first or 8 meV in the second, and that gain is counted. One that runs out of steps may have up to 50 meV left. The size correction (after Kumagai and Oba) uses a static permittivity of 5 to 137 by axis.", "Where Nb has a partly filled d or f shell, its levels are less sure, since its structures and spins come from semilocal functionals, and a hybrid too can misplace such a shell.", "Each charge's spin was chosen at a k-point that splits degenerate levels, and in PBEsol unless another came close there, so a higher one may be the true one. Only the nearest neighbours are listed, so longer bonds may be left out.", "The remaining notes are on the crystal's structure and ground state.", "The gap in r²SCAN+rVV10 is typically 20 to 30% too narrow, by our tests."], "values": {"host_band_gap_eV": 1.85, "stable_charges": [1, 0, -1], "transition_levels": [{"charges": "+1/0", "above_valence_band_eV": 1.04, "below_conduction_band_eV": 0.81}, {"charges": "0/-1", "above_valence_band_eV": 1.45, "below_conduction_band_eV": 0.4}]}, "structure": {"cell": {"a": 16.123, "b": 3.676, "c": 7.354, "beta": 102.36}, "sites": [["Hf", "4i", 0.3307, 0, 0.6625], ["Te", "2a", 0, 0, 0], ["S", "4i", 0.1673, 0, 0.0951], ["S", "4i", 0.1698, 0, 0.5785], ["S", "4i", 0.4932, 0, 0.7389]], "relaxed_in": "r²SCAN+rVV10", "starting_structure": "a calculated one from the Alexandria database"}, "ground_state": {"method": "r²SCAN+rVV10", "program": "our DFT code", "energy_above_hull_meV_per_atom": 71, "magnetic_order": "none"}, "notes_on_the_results": {"notes": ["VASP then ran DD-RSH-CAM on four of the defect's structures and on the perfect cell, with the atoms held. Those are the states that were stable in r²SCAN or might become so, with any other spin that lay lowest in PBEsol but that neither of the two could hold, and the hybrid hasn't tested any other charge. The valence-band top is the perfect cell's highest level, moved by r²SCAN's step from its k-point to the true top, and the gap of 1.8 eV is DD-RSH-CAM's by our DFT code. These values leave out spin–orbit coupling, which hardly changes the ground state's gap. DD-RSH-CAM's share of exact exchange falls from 100% at short range to 11% at long range, which is the inverse of the crystal's electronic permittivity, and is half way between at 0.4 Å. Where a band edge is made of d levels whose shell isn't full, DD-RSH-CAM's gap can be far too wide: by 1 to 3 eV in the monoxides from MnO to NiO (Liu et al., 2020, J. Phys.: Condens. Matter 32, 015502). In our tests it is 0.7 eV too wide in TiO₂, whose shell is empty, and in LiCoO₂, whose cobalt has no moment, it is 6.5 eV where HSE06 gives 4.2.", "As the Fermi level rises through the gap, the defect's charge goes from +1 to 0, then −1. (+1/0) lies 1.04 eV above the valence-band top and 0.81 eV below the conduction-band bottom. (0/−1) lies 1.45 eV above the valence-band top and 0.40 eV below the conduction-band bottom.", "Counting from the valence-band top, the study from r²SCAN+rVV10's energies, in HSE06's gap of 1.8 eV, has (+1/0) at 1.05 eV; (0/−1) at 1.33 eV. That puts (+1/0) 0.71 eV and (0/−1) 0.43 eV below HSE06's conduction-band bottom.", "At a charge of +1, it has 6 S at 2.45 to 2.52 Å, where Hf had 6 S at 2.55 Å. At a charge of 0, with one unpaired electron and 78% of the atoms' spin on one Nb, it has 6 S at 2.50 to 2.55 Å, where Hf had 6 S at 2.55 Å. At a charge of −1, with two unpaired electrons and 77% of the atoms' spin on one Nb, it has 6 S at 2.54 to 2.58 Å, where Hf had 6 S at 2.55 Å."]}, "run_times": {"this_property": ["Our DFT code, r²SCAN DFPT permittivity and Born charges with their ground state (9 atoms, 80 k-points, further k-points of its own for the field's response): 30 s on 16 vCPUs (AMD EPYC).", "Our DFT code, RPA@r²SCAN dielectric matrix at one q-point with its ground state (9 atoms, 6 k-points, 888 empty bands, 150 eV screening cutoff): 25 s on 16 vCPUs (Intel Xeon).", "Our DFT code, DD-RSH-CAM single point (9 atoms, 80 k-points): 2.3 min on 16 vCPUs (Intel Xeon).", "Our DFT code, DD-RSH-CAM's screened stand-in single point with band energies (9 atoms, 80 k-points, bands at 4 k-points): 4.5 min on 16 vCPUs (Intel Xeon).", "Our DFT code, r²SCAN single point, 2 runs (9 atoms): 9 s (36 k-points) and 13 s (200 k-points) on 4 vCPUs (AMD EPYC).", "Our DFT code, r²SCAN single point with band energies, 3 runs (9 atoms, 36 k-points): from 11 s (bands at 25 k-points) to 22 s (bands at 110 k-points) on 4 vCPUs (AMD EPYC), summing to 48 s.", "Our DFT code, HSE06 single point with band energies (9 atoms, 80 k-points, bands at 4 k-points): 97 s on 16 vCPUs (AMD EPYC).", "Our DFT code, r²SCAN single point with band energies (9 atoms, 96 k-points, bands at 4 k-points): 18 s on 4 vCPUs (Intel Xeon).", "Our DFT code, r²SCAN DFPT Γ-point phonons, permittivity and Born charges with their ground state (9 atoms, 80 k-points, further k-points of its own for the field's response): 38 s on 16 vCPUs (AMD EPYC).", "Our DFT code, r²SCAN DFPT Γ-point phonons with their ground state (9 atoms, 288 k-points): 74 s on 16 vCPUs (Intel Xeon).", "pydefect, finite-size charge corrections, 28 runs: 3 to 4 s each on 4 vCPUs (AMD EPYC), summing to 1.8 min.", "Its runs, timed or not, include those on the perfect crystal, and the semilocal search for the defect's structures."]}}